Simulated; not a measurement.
{"film": "amorphous In–Zn oxide (In:Zn = 5:1)", "defect": "one added H", "method": "Plane-wave PAW DFT in VASP 6.6.1, with the potentials In_d, Ga_d_GW, Zn, O and H, at 450 eV, in a periodic amorphous cell of about 72 metal atoms, made self-consistent at the one k-point (¼, ¼, ¼). Each run begins with a rough one in PBEsol, which in a charged cell gives a BRMIX warning, as it starts from neutral atoms. Every run is a single point at a structure that r²SCAN relaxed in our DFT code, in a cell that a learned potential had quenched. A defect's structure is a minimum from a search about one site. It needn't be the lowest there, nor its charge the stable one. The cell has one defect for about 100 O, and a uniform background cancels any charge. Its O are matched to the perfect film's by the least movement, which also names any vacant site, and a distance from the defect is from the nearest of that site and its H. r²SCAN and LAK are meta-GGAs, and HSE06 is a screened hybrid. A quadrupole coupling, as NMR sees it, is C_Q = eQV_zz/h, where V_zz is the largest principal value in size of the electric field gradient at the nucleus, with the atoms at rest and no spin. η is that tensor's asymmetry, from 0 to 1, and near 1 the sign of C_Q means little. Q is 2.85783 for ²H, −25.58 for ¹⁷O, 772 for ¹¹⁵In, 107 for ⁷¹Ga and 122 for ⁶⁷Zn, in mb (Pyykkö, Mol. Phys. 116, 1328, 2018), the last good to 8%. The cores are frozen, so their polarisation is left out. The atoms described are any H, any hydroxyl's O, the nearest metal to any H on metal and, where electrons are trapped, the nearby metal or pair of metals whose spheres gain most s electrons in r²SCAN. Beside an H, those must also match the metals that hold the electrons in our DFT code. If that leaves no O or no metal, the most changed one is added, which is that within 4 Å whose 1s level the defect moves most, up or down. In, Ga and Zn count as bonded to O within 2.65, 2.35 and 2.5 Å, and to H within 2.45, 2.2 and 2.25, and H to O within 1.3.", "film's_making": "The film is modelled by 7 cubic, periodic and stoichiometric cells of 174 atoms, with no surface and no hydrogen of their own. A learned potential cooled each from a melt, at 30 K/ps from 1,900 to 700 K, at no pressure. Most compositions were cooled more slowly, but those like this one then tend to crystallise. 1 more of this film's cells was dropped for beginning to crystallise. r²SCAN relaxed the cells to zero pressure, though a cube keeps a shear stress of about 1 GPa, and aged them: it put a vacancy (neutral, and +2) or a proton at each O, or a hydride beside each metal atom, relaxed, undid that and relaxed again, and kept any form that was over 0.04 eV lower with no O–O or metal–metal bond. A wider search can still find lower ones. A sputtered or ALD film isn't made so, and its structure may differ.", "known_errors": "Against PySCF's r²SCAN with all electrons in 11 small molecules, the gradients at In, Ga and Zn were on average 10 to 12% too small with the usual potentials, and 2 to 4% with semicore ones, which free the next s and p shells. With either they were about 4% too small at O, and 3% too large at H. In four cells of amorphous InGaZnO₄, semicore potentials raised In's by 10%, Ga's by 9% and Zn's by 4%. No value here is corrected for that. In five defects' cells with the usual potentials, a cutoff of 600 eV or four k-points moved an element's in r²SCAN by under 1% on average. No larger cell was tried, and no second code has repeated a film.", "lab_check": "Against seven measured couplings of Zn, Ga and O in crystalline oxides and hydroxides, r²SCAN's median miss was 20%, which misses our bar of 15%, LAK's 20% and HSE06's 18%. r²SCAN's were 20 to 26% too small at three Ga, 43% at the one Zn, and up to 17% too large at three O. With semicore potentials, which we tried afterwards, its median miss was 18%. We found none at In or H, or in a film.", "series": "Quadrupole couplings: added H atoms in amorphous In–Zn oxide (In:Zn = 5:1)", "cell": {"name": "cell 1, site 140", "atoms_with_no_defect": "In60 Zn12 O102", "side_Å": 13.3, "film's_density_g/cm³": 6.63}, "charge": "+1", "hydrogen_is": "a hydroxyl", "atoms_within_4_Å_of_the_defect_or_described_below,_by_their_numbers_in_this_cell,_xyz_in_Å": "H 174: 0.00 0.00 0.00; O 153: -0.59 -0.08 0.80; O 164: 1.18 0.19 -1.26; In 5: -2.00 1.60 0.61; In 37: 0.82 0.03 2.52; O 93: 2.12 -1.10 1.18; In 40: -2.05 -1.76 0.25; O 167: -1.57 1.72 -1.53; In 29: 2.74 0.64 -0.02; O 113: -1.47 -1.59 -1.83; In 27: 0.57 -1.38 -2.57; In 34: 0.62 1.91 -2.40; O 98: -0.51 2.98 1.27; O 135: -0.39 -3.14 0.89; O 140: 2.23 1.73 1.77; O 105: -3.45 -0.11 0.26; In 46: 1.77 -2.97 0.34; O 92: -0.14 0.41 -3.69; O 159: 1.28 -3.22 -1.73; O 107: -0.28 -1.40 3.60; In 19: -2.29 0.38 -3.17; O 118: -2.74 1.08 2.64; O 127: 1.53 3.45 -1.18", "nuclei": [{"nucleus": "²H of atom 174", "is": "a hydroxyl's H", "neighbours_(and_how_many_O_each_metal_has)": "nearest O at 0.995 and 1.74 Å; its O has In at 2.20 Å (6 O), In at 2.23 Å (6 O), In at 2.29 Å (6 O)", "C_Q_MHz": {"r²SCAN": 0.205, "LAK": 0.203, "HSE06": 0.206}, "η": {"r²SCAN": 0.04, "LAK": 0.05, "HSE06": 0.04}}, {"nucleus": "¹⁷O of atom 153", "is": "a hydroxyl's O", "neighbours_(and_how_many_O_each_metal_has)": "In at 2.20 Å (6 O), In at 2.23 Å (6 O), In at 2.29 Å (6 O); H at 0.995 Å", "from_the_defect_Å": 1.0, "in_the_perfect_film": "In at 2.09 Å (6 O), In at 2.09 Å (6 O), In at 2.13 Å (6 O)", "moved_from_there_Å": 0.11, "in_the_perfect_film_in_r²SCAN": {"C_Q_MHz": 5.19, "η": 0.55}, "C_Q_MHz": {"r²SCAN": -4.19, "LAK": -4.55, "HSE06": -4.15}, "η": {"r²SCAN": 0.6, "LAK": 0.53, "HSE06": 0.63}}, {"nucleus": "¹¹⁵In of atom 40", "is": "the most changed metal within 4 Å", "neighbours": "O at 2.14, 2.16, 2.17, 2.25, 2.25 and 2.29 Å; nearest metal In at 3.08 Å", "from_the_defect_Å": 2.72, "in_the_perfect_film": "O at 2.13, 2.17, 2.18, 2.22, 2.23 and 2.31 Å; nearest metal Zn at 3.11 Å", "moved_from_there_Å": 0.16, "in_the_perfect_film_in_r²SCAN": {"C_Q_MHz": -24, "η": 0.2}, "C_Q_MHz": {"r²SCAN": 132, "LAK": 132, "HSE06": 138}, "η": {"r²SCAN": 0.77, "LAK": 0.76, "HSE06": 0.77}}], "other_atoms_within_4_Å": {"columns": "the atom (and its neighbours), its distance from the defect in Å, C_Q in MHz in the perfect film in r²SCAN, the same here in r²SCAN, LAK and HSE06, and η here in r²SCAN", "rows": ["O 164 (In3) 1.74 6.15 3.81 -3.51 4.05 0.98", "In 5 (6 O) 2.63 -186 -76 -74 -78 0.44", "In 37 (6 O) 2.65 111 -86 -86 -92 0.69", "O 93 (In4) 2.66 -2.94 -2.60 -2.46 -2.71 0.72", "O 167 (In4) 2.79 1.02 -1.27 -1.14 -1.39 0.83", "In 29 (5 O) 2.82 -192 -188 -186 -198 0.18", "O 113 (In4) 2.84 -1.95 -2.06 -1.88 -2.26 0.62", "In 27 (5 O) 2.97 134 209 206 219 0.43", "In 34 (6 O) 3.13 319 342 340 359 0.26", "O 98 (In3) 3.28 5.77 5.62 5.18 5.94 0.64", "O 135 (In4) 3.28 1.54 1.56 1.45 1.71 0.45", "O 140 (In3Zn) 3.33 3.56 3.67 3.46 3.86 0.45", "O 105 (In2Zn2) 3.46 -2.33 -2.60 -2.49 -2.71 0.58", "In 46 (5 O) 3.48 -155 135 133 142 0.88", "O 92 (In4) 3.72 -1.36 -1.21 -1.06 -1.34 0.63", "O 159 (In4) 3.87 2.95 3.02 2.84 3.15 0.57", "O 107 (In3) 3.87 3.31 3.44 3.14 3.66 0.81", "In 19 (6 O) 3.93 225 225 223 238 0.36", "O 118 (In2Zn2) 3.95 1.84 -1.68 -1.48 -1.88 0.91", "O 127 (In5) 3.96 -1.80 -1.95 -1.83 -2.02 0.34"]}, "run_times": ["r²SCAN ground state, with core levels and field gradients, in VASP, 2 runs (174 to 175 atoms): 613 to 740 s each on 16 vCPUs (AMD EPYC).", "LAK ground state, with core levels and field gradients, in VASP (175 atoms): 927 s on 16 vCPUs (Intel Xeon).", "HSE06 ground state, with core levels and field gradients, in VASP (175 atoms): 3,347 s on 16 vCPUs (AMD EPYC)."]}